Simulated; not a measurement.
{"formula": "LaY2Pt", "space_group": "Cmcm", "property": "plasma frequency and Fermi velocity", "method": {"name": "r²SCAN", "program": "The DFT code and BoltzTraP2 26.3.1", "known_error": "In our tests on 28 metals, its plasma frequencies missed the measured ones by 13% in the median and were mostly too high, most of all in the magnets Fe and FeSn, at 1.7 and 2.6 times the measured."}, "notes": ["BoltzTraP2 interpolated the bands from 1085 irreducible k-points. The sums over the Fermi surface are at 300 K, without spin–orbit coupling. The plasma frequency is Drude's, unscreened. All electrons are taken to have one mean free path λ, which isn't calculated. Correlations that make electrons heavier are left out.", "These are the figures of the magnetic order that is given, and can change much with that order."], "caution": "The crystal's structure or ground state is in some doubt; see the notes after the results.", "values": {"plasma_frequency_eV": 2.55, "rms_fermi_velocity_1e5_m_per_s": 2.95, "resistivity_times_mean_free_path_1e-16_ohm_m2": 24.1, "lowest_plasma_frequency_eV": 2.15, "highest_plasma_frequency_eV": 2.84, "resistivity_times_mean_free_path_along_best_axis_1e-16_ohm_m2": 20.6, "resistivity_times_mean_free_path_along_worst_axis_1e-16_ohm_m2": 29.9, "spin_polarisation_of_current_percent": 9}, "structure": {"cell": {"a": 3.84, "b": 12.71, "c": 9.685}, "sites": [["La", "4c", 0, 0.0757, 0.25], ["Y", "8f", 0, 0.3573, 0.0679], ["Pt", "4c", 0, 0.7599, 0.25]], "relaxed_in": "r²SCAN", "starting_structure": "a calculated one from the Alexandria database"}, "ground_state": {"method": "r²SCAN", "program": "dft", "energy_above_hull_meV_per_atom": 53, "magnetic_order": "ferromagnetic", "kind_of_order_is_decided_in_this_method": false}, "notes_on_the_results": {"notes": ["The plasma frequency is 2.84 eV along a, 2.60 along c and 2.15 along b, with a root mean square of 2.55.", "The resistivity times λ is 20.6 × 10⁻¹⁶ Ω m² along a, 23.5 along c and 29.9 along b, with a harmonic mean of 24.1.", "The mean plasma frequency is 1.88 eV for the majority spin and 1.72 eV for the minority spin, which add in squares. In these sums the two spins have 0.55 and 0.29 states per eV and atom, with root-mean-square velocities of 2.69 and 3.37 × 10⁵ m/s. With one relaxation time, the current's spin polarisation is 9%, in favour of the majority spin.", "The remaining notes are on the crystal's structure and ground state.", "Another structure of this formula, one from Alexandria in space group Pnma, lies 30 meV per atom below the crystal.", "The magnetic order is undecided, since a rougher run with opposed spins, which are slight within the atomic spheres, ended near or below parallel spins and wasn't followed up. DFT often gives a metal weak moments that the real one lacks, so this one's may not be real."]}, "run_times": {"this_property": ["r²SCAN single point with band energies, 8 runs (8 atoms, 432 k-points, spin-polarised): from 19 s (bands at 168 k-points) to 2.0 min (bands at 543 k-points) on 16 vCPUs, summing to 6.7 min.", "BoltzTraP2, band interpolation and Boltzmann transport, 4 runs (8 atoms, 16 bands): from 4 s (68 irreducible k-points) to 8 s (1,085 irreducible k-points) on 4 vCPUs (Intel Xeon), summing to 22 s.", "Together these used 1.8 vCPU-hours."]}}